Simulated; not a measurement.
{"formula": "Ba8Bi3Sb2", "space_group": "Cmmm", "property": "relaxed structure and formation energy", "method": {"name": "r²SCAN+rVV10", "program": "dft"}, "notes": ["A learned potential took the relaxation's first steps, and DFT finished it. No distortion of lower symmetry was looked for, except any that an order of spins or orbitals brings, so the crystal may be unstable against one.", "The values with spin–orbit coupling rest on a further run, with no atom moved and the spins started along c. All the others leave it out.", "The hull is built from a list of measured and predicted phases of these elements, in the same method. Most of those were relaxed by a learned potential and then loosely by DFT, which in a few left the potential's cell as it was.", "Without spin–orbit coupling, which lowers free atoms of Tl, Pb, Bi and Po, the cohesive energy is too high.", "The states at the Fermi level are averaged over about 0.1 eV.", "A label such as Ba1 counts that element's sites, in the structure's order.", "The formation energy is relative to bcc Ba, rhombohedral Bi and rhombohedral Sb.", "Our list of phases has no other structure of this formula, so none was compared."], "caution": "Some of these results are doubtful; see the notes after them.", "values": {"formation_energy_eV_per_atom": -1.122, "energy_above_hull_meV_per_atom": 88, "cohesive_energy_eV_per_atom": 3.51, "band_gap_eV": 0.0, "states_at_fermi_level_per_eV_per_atom": 0.22, "unenhanced_sommerfeld_coefficient_mJ_per_K2_per_mol_of_atoms": 0.51, "density_g_per_cm3": 5.49, "volume_Å3_per_atom": 45.85, "magnetic_order": "ferromagnetic", "kind_of_order_is_decided_in_this_method": false, "net_moment_μB_per_formula_unit": 0.92, "formation_energy_with_spin_orbit_eV_per_atom": -1.116, "band_gap_with_spin_orbit_eV": 0.0, "states_at_fermi_level_with_spin_orbit_per_eV_per_atom": 0.23, "dimensions_of_bonding": 3, "is_polar": false, "nearest_neighbours_Å": {"Ba–Sb": 3.48, "Ba–Bi": 3.5}, "neighbours": {"Ba1": "2 Sb at 3.48 Å, 2 Bi at 3.50 Å and 6 Ba (1 at 4.27, 4 at 4.32 and 1 at 4.40 Å)", "Ba2": "4 Bi (2 at 3.56 and 2 at 3.79 Å), 2 Sb at 3.84 Å and 6 Ba (1 at 3.92, 4 at 4.09 and 1 at 4.27 Å)", "Ba3": "3 Bi (1 at 3.51 and 2 at 3.65 Å), 2 Sb at 3.65 and 3.69 Å and 6 Ba at 4.09 to 4.32 Å", "Bi1": "8 Ba (4 at 3.51 and 4 at 3.56 Å) [cube]", "Bi2": "8 Ba (2 at 3.50, 4 at 3.65 and 2 at 3.79 Å) [cube]", "Sb": "8 Ba at 3.48 to 3.84 Å"}, "lowest_mixture_of_other_formulas": [{"formula": "Ba5Bi3", "space_group": "P6_3/mcm", "share_of_atoms": 0.615, "formation_energy_eV_per_atom": -1.155, "structure_is_from": "the Materials Project"}, {"formula": "Ba3Sb2", "space_group": "Pnma", "share_of_atoms": 0.385, "formation_energy_eV_per_atom": -1.299, "structure_is_from": "our own calculations"}], "energy_above_that_mixture_meV_per_atom": 88}, "structure": {"cell": {"a": 11.921, "b": 16.852, "c": 5.933}, "sites": [["Ba", "4i", 0, 0.1304, 0], ["Ba", "4i", 0, 0.3838, 0], ["Ba", "8q", 0.2365, 0.3759, 0.5], ["Bi", "2c", 0.5, 0, 0.5], ["Bi", "4g", 0.2281, 0, 0], ["Sb", "4j", 0, 0.2387, 0.5]], "relaxed_in": "r²SCAN+rVV10", "before_relaxation": {"source": "a calculated one from the Alexandria database", "space_group": "Cmmm", "cell": {"a": 12.069, "b": 17.056, "c": 6.005}, "sites": [["Ba", "4i", 0, 0.13, 0], ["Ba", "4i", 0, 0.3828, 0], ["Ba", "8q", 0.2369, 0.3758, 0.5], ["Bi", "2c", 0.5, 0, 0.5], ["Bi", "4g", 0.2288, 0, 0], ["Sb", "4j", 0, 0.2385, 0.5]]}}, "notes_on_the_results": {"notes": ["The magnetic order is undecided, since the lowest states are too close to rank with confidence. DFT often gives a metal weak moments that the real one lacks, so this one's may not be real.", "It has no gap, as the valence and conduction bands overlap, by at least 0.61 eV.", "With spin–orbit coupling it has no gap, as the valence and conduction bands, of both spins together, overlap by at least 0.57 eV. Without it there is none, as they overlap by at least 0.61 eV. The two overlaps come from different k-points, so a change in them needn't all be the coupling's."], "on_the_method": {"known_error": "On compounds with a large volume per atom in our tests, it missed measured formation enthalpies by 0.06 eV per atom and volumes by 1.7% on average. Its competing phases and elements may have used any of our builds. Put on one zero, their energies agreed within 0.13 meV per atom in nine of ten, but about one magnetic run in fifty ended in another state."}}, "run_times": {"relaxation_and_ground_state": ["The learned potential PET-MAD, first guess at the structure, which DFT may not use (13 atoms): 13 s on 4 vCPUs (AMD EPYC).", "r²SCAN+rVV10 single point, 2 runs (13 atoms): 17 s (54 k-points, light settings) and 25 s (16 k-points, spin-polarised) on 4 vCPUs (AMD EPYC).", "r²SCAN+rVV10 single point, 8 runs (13 atoms, 54 k-points, spin-polarised, light settings): 10 to 43 s each on 16 vCPUs (AMD EPYC), summing to 2.6 min.", "r²SCAN+rVV10 relaxation, 3 runs (13 atoms): from 19 s (144 k-points, 4 steps) to 34 s (72 k-points, spin-polarised, 6 steps) on 16 vCPUs (AMD EPYC), summing to 77 s.", "r²SCAN+rVV10 single point with band energies, 4 runs (13 atoms, 144 k-points, spin-polarised): from 21 s (bands at 11 k-points) to 61 s (bands at 88 k-points) on 16 vCPUs (AMD EPYC), summing to 2.4 min.", "r²SCAN+rVV10 single point with density of states (13 atoms, 45 k-points, 360-point k-mesh for the density of states, spin-polarised): 32 s on 16 vCPUs (AMD EPYC).", "r²SCAN+rVV10+SOC single point with density of states (13 atoms, 45 k-points, 360-point k-mesh for the density of states): 94 s on 16 vCPUs (AMD EPYC).", "r²SCAN+rVV10+SOC single point with band energies (13 atoms, 45 k-points, bands at 16 k-points): 42 s on 16 vCPUs (AMD EPYC).", "Together these used 2.5 vCPU-hours."]}}